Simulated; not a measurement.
{"formula": "Ba2RhF8", "space_group": "C2/m", "property": "altermagnetism and spin splitting", "method": {"name": "r²SCAN", "program": "dft", "known_error": "Its classing of a given order agreed with a second analysis for all 137 antiferromagnets in our tests, so it is as sure as the calculated order and structure."}, "notes": ["In the calculated order, spins are opposed in all of the Rh–Rh pairs at 4.93 Å and in none at 6.66 Å. The real crystal's pattern can be another.", "The remaining notes are on the crystal's structure and ground state.", "r²SCAN can choose the wrong magnetic order, or give one to a crystal that really has none."], "caution": "The crystal's structure or ground state is in some doubt; see the notes after the results.", "values": {"is_altermagnet": false, "largest_spin_moment_within_a_sphere_μB": 0.57}, "structure": {"cell": {"a": 10.653, "b": 7.985, "c": 4.927, "beta": 109.97}, "sites": [["Ba", "4i", 0.3349, 0, 0.639], ["Rh", "2a", 0, 0, 0], ["F", "4i", 0.1084, 0, 0.7682], ["F", "4i", 0.4103, 0, 0.1931], ["F", "8j", 0.1172, 0.1687, 0.2414]], "relaxed_in": "r²SCAN", "starting_structure": "a calculated one from the Alexandria database"}, "ground_state": {"method": "r²SCAN", "program": "dft", "energy_above_hull_meV_per_atom": 52, "magnetic_order": "antiferromagnetic"}, "notes_on_the_results": {"notes": ["It isn't an altermagnet, since a translation takes one spin's atoms to the other's, which makes the two spins' bands the same at every k-point. None of the orders that were searched is one.", "The remaining notes are on the crystal's structure and ground state.", "Without a U, the gap in r²SCAN of a compound with moments on an open d shell can be several times too narrow.", "The ground state leaves out spin–orbit coupling, which is strong on Rh, and can change or remove the moments, and with them the order and any gap."]}}